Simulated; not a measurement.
{"formula": "Ba5PbP2", "space_group": "I4/mcm", "property": "orbital make-up of the electronic states", "method": {"name": "r²SCAN+rVV10, with Löwdin's projections of the states", "program": "our DFT code", "known_error": "In our tests on 61 crystals, our DFT code and VASP agreed within 0.05 eV on a centre and 1 point on a share nine times in ten, but another choice of orbitals often changes a share by 10 to 60% of itself, and typically moves a centre by 0.1 eV, or by 0.3 for an early metal's d and 0.7 for a metal's p."}, "notes": ["Our DFT code projects the states on free atoms' orbitals, made orthogonal by Löwdin's method, and our own script averages over energy, so counts and shares are approximate.", "A shell's centre is the mean energy of the middle 80% of its filled states, over all its element's atoms, and its marks are the means around their 10% and 90% points. Its count includes its share of the bonds, so a formally empty shell has one too.", "Energies are from the valence-band top, and states are counted down to −17 eV. A shell may have gaps between its marks, so its centre is a mean and needn't be a level. Weight in a distant band can pull a mark far out, and the centre too.", "The shares of the highest filled and the lowest empty state are means over any states that are degenerate with them. Those within 0.3 eV can differ, since a flatter band nearby can outweigh that state.", "The rest of the states lies in shells that aren't named, such as most elements' outer s, or in no orbital, as between the atoms. Most metals' empty p shells aren't projected on, so their neighbours' counts and shares take in part of that weight.", "The empty d shell of Ba is projected on for the shares, and not for the counts.", "The d shell of Ba is wide enough to take in part of the neighbours' states, so its weight in the filled states can be too high.", "These states are calculated without spin–orbit coupling, which would split Ba 5p and Pb 6p, and could mix or swap the make-up of the band edges.", "The remaining notes are on the crystal's structure and ground state.", "Without spin–orbit coupling, the gap in r²SCAN+rVV10 of a compound of Pb, Bi or Po can be far wider than the real one, as it is in PbTe and Bi₂Te₃."], "values": {"filled_shells": {"Ba 5p": {"electrons_per_atom": 6.0, "centre_eV": -14.01, "lower_mark_eV": -14.5, "upper_mark_eV": -13.7}, "Pb 6s": {"electrons_per_atom": 1.8, "centre_eV": -7.54, "lower_mark_eV": -7.6, "upper_mark_eV": -7.5}, "Pb 6p": {"electrons_per_atom": 4.3, "centre_eV": -0.67, "lower_mark_eV": -1.6, "upper_mark_eV": -0.4}, "P 3p": {"electrons_per_atom": 4.9, "centre_eV": -1.84, "lower_mark_eV": -2.5, "upper_mark_eV": -1.1}}, "shares_within_0.3_eV_of_the_valence_band_top_percent": {"Pb 6p": 66, "Ba 5d": 24, "P 3p": 3, "the rest": 7}, "shares_within_0.3_eV_of_the_conduction_band_bottom_percent": {"Ba 5d": 61, "P 3p": 7, "Pb 6p": 2, "the rest": 29}, "shares_of_the_highest_filled_state_percent": {"Pb 6p": 78, "Ba 5d": 17, "the rest": 5}, "shares_of_the_lowest_empty_state_percent": {"Ba 5d": 74, "P 3p": 8, "the rest": 18}}, "structure": {"cell": {"a": 8.79, "c": 15.829}, "sites": [["Ba", "4c", 0, 0, 0], ["Ba", "16l", 0.1567, 0.6567, 0.1294], ["Pb", "4a", 0, 0, 0.25], ["P", "8h", 0.3445, 0.8445, 0]], "relaxed_in": "r²SCAN+rVV10", "starting_structure": "a guess, made by putting other elements into another crystal's structure, and relaxing or resizing it with learned potentials"}, "ground_state": {"method": "r²SCAN+rVV10", "program": "our DFT code", "energy_above_hull_meV_per_atom": 0, "magnetic_order": "none"}, "notes_on_the_results": {"notes": ["The highest energy at which Ba 5p holds most of the states is −13.59 eV, and the next band begins 4.25 eV above that.", "The remaining notes are on the crystal's structure and ground state.", "Spin–orbit coupling takes the ground state's density of states at the Fermi level from 0.00 to 0.03 per eV per atom."]}, "run_times": {"this_property": ["Our DFT code, r²SCAN+rVV10 single point with density of states, 2 runs (16 atoms, 4×4×4 k-mesh, 8×8×8 k-mesh for the density of states): 24 to 36 s each on 16 vCPUs (AMD EPYC).", "Of these, the runs added for the analysis of the shells (methods run: r²SCAN+rVV10) used 6.4 vCPU-minutes.", "Of these, the runs added for the analysis of the band edges (methods run: r²SCAN+rVV10) used 9.6 vCPU-minutes.", "A calculation may also rest on runs that weren't added for it."]}}